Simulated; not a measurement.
{"formula": "Ba3NiSb2O9", "space_group": "P6_3/mmc", "property": "band gap", "method": {"name": "HSE06, without phonons or spin–orbit coupling, but for the values that name the coupling", "program": "dft", "known_error": "In our tests on 44 magnetic insulators of 3d metals, HSE06 missed the measured gap, mostly an edge of absorption, by 0.7 eV on average, and was usually too wide."}, "notes": ["Whether the gap is direct is judged in the zone of the magnetic cell, which is twice as large as the crystal's primitive cell and folds its bands.", "Excitations within a partly filled d shell can absorb light far below this gap.", "That is with the moments along c, and is only an estimate, since a magnet's band edges may be other states in the two methods.", "The remaining notes are on the crystal's structure and ground state.", "r²SCAN+U can choose the wrong magnetic order, or give one to a crystal that really has none."], "caution": "The crystal's structure or ground state is in some doubt; see the notes after the results.", "values": {"band_gap_eV": 4.38, "gap_type": "direct", "least_direct_gap_eV": 4.38, "band_gap_with_spin_orbit_eV": 4.38, "sizes_of_the_largest_moments_within_atomic_spheres_μB": {"Ni": 1.75}}, "structure": {"cell": {"a": 5.85, "c": 14.449}, "sites": [["Ba", "2b", 0, 0, 0.25], ["Ba", "4f", "1/3", "2/3", 0.0876], ["Ni", "2a", 0, 0, 0], ["Sb", "4f", "1/3", "2/3", 0.6513], ["O", "6h", 0.5183, 0.0366, 0.25], ["O", "12k", 0.1689, 0.3378, 0.5838]], "relaxed_in": "r²SCAN+U (U = 2.4 eV on Ni)", "starting_structure": "a calculated one from the Materials Project"}, "ground_state": {"method": "r²SCAN+U", "program": "dft", "energy_above_hull_meV_per_atom": 0, "band_gap_eV": 3.49, "band_gap_with_spin_orbit_eV": 3.49, "magnetic_order": "antiferromagnetic"}, "notes_on_the_results": {"notes": ["Spin–orbit coupling doesn't change the gap in r²SCAN+U on this structure, and so is taken not to change HSE06's.", "The remaining notes are on the crystal's structure and ground state.", "A non-collinear magnetic order, of which none was calculated, is likely to be lower."]}, "run_times": {"this_property": ["HSE06 single point with band energies (60 atoms, 6 k-points, bands at 5 k-points, spin-polarised): 76 s on 32 vCPUs (AMD EPYC)."]}}